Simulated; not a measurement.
{"formula": "Ba6SeS5", "space_group": "C2/m", "property": "band gap under pressure", "method": {"name": "r²SCAN+rVV10, from cells of slightly less and more volume with the shape and atoms relaxed, at 0 K", "program": "dft", "known_error": "In our tests of r²SCAN on nine mostly stiff crystals without moments, the gap's dE/d ln V was on average 1.0 eV from the measured one and its dE/dP 7 meV per GPa, though a soft crystal's error per GPa can be many times that."}, "notes": ["The remaining notes are on the crystal's structure and ground state.", "The gap in r²SCAN+rVV10 is typically 20 to 30% too narrow, by our tests."], "values": {"gap_slope_with_pressure_meV_per_GPa": -34.2, "gap_slope_with_log_volume_eV": 1.56, "least_direct_gap_slope_with_log_volume_eV": 2.13, "hydrostatic_bulk_modulus_GPa": 45.5}, "structure": {"cell": {"a": 7.873, "b": 13.637, "c": 7.872, "beta": 109.48}, "sites": [["Ba", "4i", 0.2542, 0, 0.7465], ["Ba", "8j", 0.2465, 0.3306, 0.7478], ["Se", "2a", 0, 0, 0], ["S", "2d", 0, 0.5, 0.5], ["S", "4g", 0, 0.3332, 0], ["S", "4h", 0, 0.1658, 0.5]], "relaxed_in": "r²SCAN+rVV10", "starting_structure": "a calculated one from the Alexandria database"}, "ground_state": {"method": "r²SCAN+rVV10", "program": "dft", "energy_above_hull_meV_per_atom": 3, "band_gap_eV": 2.45, "magnetic_order": "none"}, "notes_on_the_results": {"notes": ["With 2% less and more volume (steps of 0.02 in ln V), and the shape and atoms relaxed, the pressure changes by +0.95 and −0.87 GPa, which is a bulk modulus of 45.5 GPa. Each 1% of volume changes a by 0.33%, b by 0.34% and c by 0.33%, and the angles too.", "The r²SCAN+rVV10 gap changes by −32 meV when squeezed and by +30 meV when stretched, so dE/d ln V is 1.56 eV and dE/dP is −34.2 meV per GPa.", "The least direct gap changes by −44 meV when squeezed and by +41 meV when stretched, so its dE/d ln V is 2.13 eV and its dE/dP is −46.7 meV per GPa."]}, "run_times": {"this_property": ["r²SCAN+rVV10 relaxation in a fixed cell, 7 runs (12 atoms, 96 k-points): from 9 s (1 step) to 18 s (3 steps) on 16 vCPUs (AMD EPYC), summing to 97 s.", "r²SCAN+rVV10 single point with band energies, 3 runs (12 atoms, 3×3×3 k-mesh, bands at 48 k-points): 9 to 13 s each on 16 vCPUs (AMD EPYC), summing to 33 s.", "Together these used 35 vCPU-minutes."]}}